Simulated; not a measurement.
{"formula": "Pd5AgBi", "space_group": "P4/mmm", "property": "Bader charges", "method": {"name": "r²SCAN, with Bader's analysis of the density", "program": "our DFT code", "known_error": "In our tests on over 100 crystals, our DFT code's and VASP's mean charges of an element differed by 0.01 e in the median, and by about 0.3 e at most, in perchlorates, where our DFT code's match a calculation with all the electrons."}, "notes": ["Sites are numbered by element in the order of the structure's list, and are given only where an element's atoms differ by 0.05 e or more.", "A Bader charge is not an oxidation state: in a salt it's usually smaller, and in an alloy it also counts how the atoms share the space.", "Our own script averages the atoms' charges, and gives any maximum of the density on a bond between two like atoms of a non-metal or metalloid to those atoms.", "Electrons between the atoms, as in an electride, count as an atom's unless the density has a maximum there.", "The values leave out spin–orbit coupling."], "values": {"mean_charges_e": {"Pd": -0.16, "Ag": 0.16, "Bi": 0.64}, "charges_of_unlike_sites_e": {"Pd1": -0.11, "Pd2": -0.17}, "mean_basin_volumes_Å3": {"Pd": 17.3, "Ag": 15.2, "Bi": 21.4}}, "structure": {"cell": {"a": 3.979, "c": 7.783}, "sites": [["Pd", "1a", 0, 0, 0], ["Pd", "4i", 0, 0.5, 0.2559], ["Ag", "1c", 0.5, 0.5, 0], ["Bi", "1b", 0, 0, 0.5]], "relaxed_in": "r²SCAN", "starting_structure": "a calculated one from the Alexandria database"}, "ground_state": {"method": "r²SCAN", "program": "our DFT code", "energy_above_hull_meV_per_atom": 62, "magnetic_order": "none"}, "run_times": {"this_property": ["Our DFT code, r²SCAN single point with Bader charges (7 atoms, 810 k-points): 16 s on 4 vCPUs (AMD EPYC)."]}}